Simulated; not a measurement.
{"formula": "GaSnF5", "space_group": "C2/c", "property": "point defect", "of": {"defect": "F vacancy", "site": ["F", "8f", 0.082, 0.2308, 0.5953]}, "method": {"name": "r²SCAN supercell at one k-point, searched from several starting structures in PBEsol, corrected for its size, and set against HSE06's band edges", "program": "VASP 6.6.1, with our DFT code for the band edges and the permittivity, and pydefect 0.10.1 for the correction", "known_error": "Seven anion vacancies' levels were 0.6 eV from measured ones on average; formation energies were 0.5 eV off for Schottky and Frenkel pairs, nearly all in halides, and a like calculation of neutral oxygen vacancies was 0.8 eV off."}, "notes": ["The band edges are HSE06's, by our DFT code, 5.0 eV apart. Aligned by the mean electrostatic potential, HSE06's valence-band top lies 0.46 eV below r²SCAN's, and its conduction-band bottom 0.25 eV above r²SCAN's, whose gap is 4.24 eV with the supercell's settings. These values leave out spin–orbit coupling, which narrows the ground state's gap by 0.03 eV. Unless it is said below, a deep level stays put while those edges move, so its depth changes by that edge's shift.", "The remaining notes are on the crystal's structure and ground state.", "The gap of a halide in r²SCAN is typically 25 to 35% too narrow, by our tests."], "caution": "Some of these results are doubtful; see the notes after them.", "values": {"stable_charges": null, "transition_levels": null, "formation_energy_with_fermi_level_at_valence_band_top_eV": null, "formation_energy_with_fermi_level_in_mid_gap_eV": null}, "structure": {"cell": {"a": 7.309, "b": 7.459, "c": 7.27, "beta": 98.74}, "sites": [["Ga", "4a", 0, 0, 0], ["Sn", "4e", 0, 0.547, 0.25], ["F", "4e", 0, 0.0852, 0.25], ["F", "8f", 0.082, 0.2308, 0.5953], ["F", "8f", 0.2461, 0.0678, 0.0111]], "relaxed_in": "r²SCAN", "starting_structure": "a calculated one from the Alexandria database"}, "ground_state": {"method": "r²SCAN", "program": "our DFT code", "energy_above_hull_meV_per_atom": 20, "magnetic_order": "none"}, "notes_on_the_results": {"notes": ["Charges from +1 to −1 were calculated, in a supercell of 56 atoms whose images lie 9.5 Å apart. There, at one mean-value k-point, away from Γ, VASP relaxed eight defect structures with PBEsol, and then, with r²SCAN, the best at each charge that the defect held. A relaxation stops, often at its first step in the second functional, once it is predicted to gain under 4 meV more in the first or 8 meV in the second, and that gain is counted. One that runs out of steps may have up to 50 meV left. The size correction (after Kumagai and Oba) uses a static permittivity of 8 to 25 by axis. Of two sites it is on the one that is lowest at a charge of +1, by 0.74 eV in PBEsol. Its other charges were started only there, and on another site its levels may differ.", "The defect's levels aren't settled, since at a charge of 0 and −1 the whole cell rearranged. Started from the same rearrangement, the perfect supercell falls by 0.22 eV in PBEsol, so at the search's rough settings the crystal itself isn't stable.", "The study goes on without counting those runs of the defect, so none of the numbers below is settled. That leaves no calculated state at a charge of −1, though one there may be stable. It may lie far lower, so any formation energy below may be far too high, and any charge beyond those that were calculated is a guess. As the Fermi level rises through the gap, the defect's charge goes from +1 to 0. (+1/0) lies 2.44 eV above the valence-band top and 2.52 eV below the conduction-band bottom: its electron traps itself on and around one Sn (one with 3 F neighbours). That comes from the closed shell's own orbital, counted from the band edge, which avoids the self-interaction that spreads such a carrier. This level moves with that edge, so HSE06's shift is no part of its depth.", "At a charge of +1, its nearest Ga (at first 1.92 Å away) moves about 0.35 Å outwards, and its nearest Sn (at first 2.14 Å away) moves about 0.45 Å outwards. At a charge of 0 the defect has the trapped electron. 45% of its orbital is on one Sn, with 21% on one Ga nearby. The Sn's 3 bonds to F, of 2.17 to 2.23 Å, change by between −0.06 and +1.40 Å. The Sn moves 1.67 Å relative to those neighbours. Of the atoms that hold it, one Ga and one Sn close from 4.58 to 2.94 Å.", "Formation energy, not settled: 0.53 eV with the Fermi level in mid-gap (−1.91 eV at the valence-band top and 0.53 eV at the conduction-band bottom), under the conditions of growth that favour the defect most, with a chemical potential, counted from the element at 0 K, of −3.61 eV for F, in equilibrium with elemental Sn and solid SnF₂ from our own calculations. Under the conditions that favour it least, it costs 0.28 eV more. Where the energy is below zero, the defect would form until it had moved the Fermi level. These energies put the crystal 20 meV per atom above its competing phases of other formulas, which is within the functional's error, so it is taken as level with them, which narrows the chemical potentials' range or fixes them.", "At a charge of 0 the defect can capture a hole from the valence-band top, which frees 2.44 eV. Its luminescence isn't settled, since its levels aren't, so these numbers are only for information. The atoms then move, by 19.2 amu^½ Å in mass-weighted distance, and give 2.16 eV to phonons, so the emission peaks at 0.28 eV. Of that relaxation, 0.60 eV is the correction for the cell's size, mostly for the ions' polarisation beyond it. The motion and its forces are only those within the cell. By the forces that set off that motion, the phonons' mean energy is 30 meV, and so the Huang–Rhys factor is 73. That makes the band 0.60 eV wide at half its height in the cold, and 0.83 eV at 300 K. The two states' parabolas cross 0.01 eV up, which is the classical barrier to capture without light. Any error in HSE06's gap passes into these energies.", "At a charge of 0 and −1 at least one starting structure didn't settle, or rearranged the whole cell, and is left out. It didn't settle on every site, so a lower one may have been missed.", "These further numbers aren't settled. States at a charge of 0 and −1 aren't counted, since the whole cell rearranged. If they are counted, then by r²SCAN's own states, at +1, 0 and −1, without the trapped one, (+1/−1) lies 1.95 eV below the conduction-band bottom, and the uncounted state at a charge of 0 misses being stable by 0.16 eV. A rearranged cell's energy may include the 0.22 eV that the perfect supercell gains too.", "The remaining notes are on the crystal's structure and ground state.", "The crystal's relaxation moved far from the starting structure."]}, "run_times": {"this_property": ["Our DFT code, r²SCAN single point (14 atoms, 50 k-points): 7 s on 4 vCPUs (AMD EPYC).", "Our DFT code, HSE06 single point with band energies (14 atoms, 30 k-points, bands at 3 k-points): 49 s on 16 vCPUs (AMD EPYC).", "Our DFT code, r²SCAN single point with band energies (14 atoms, 96 k-points, bands at 4 k-points): 11 s on 4 vCPUs (Intel Xeon).", "Our DFT code, r²SCAN DFPT Γ-point phonons, permittivity and Born charges with their ground state (14 atoms, 50 k-points, further k-points of its own for the field's response): 25 s on 16 vCPUs (AMD EPYC).", "pydefect, finite-size charge corrections, 12 runs: 2 to 4 s each on 4 vCPUs (AMD EPYC), summing to 32 s.", "Its runs, timed or not, include those on the perfect crystal, and any on an element, but not those behind its hull of competing phases."]}}